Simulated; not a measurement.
{"formula": "BAs", "space_group": "F-43m", "property": "the elastic constants, and the bulk, shear and Young's moduli", "method": {"name": "small strains, starting from the crystal as relaxed in r²SCAN+D3", "program": "our DFT code", "run_in": "r²SCAN+D3", "as_run": ["Our DFT code strained the relaxed crystal, in r²SCAN+D3."], "in_general": "The cell is strained slightly along each independent direction, its atoms are relaxed, and the elastic constants are read from the stresses, in the ground state's own method and magnetic order. The moduli are Hill's means for a dense polycrystal at 0 K. They say how a perfect crystal gives at first, and nothing of when it yields or breaks. Our DFT code, VASP or ABINIT gives the forces and stresses, and our own scripts fit the constants to them. Outside our DFT code they also relax the atoms, and they correct VASP's stress for its cutoff."}, "notes": ["Our DFT code strained the relaxed crystal, in r²SCAN+D3."], "structure": {"cell": {"a": 4.764}, "sites": [["B", "4a", 0, 0, 0], ["As", "4c", 0.25, 0.25, 0.25]], "relaxed_in": "r²SCAN+D3", "starting_structure": "a measured one from the Crystallography Open Database"}, "values": {"bulk_modulus_in_GPa": 144, "shear_modulus_in_GPa": 140, "Young's_modulus_in_GPa": 317}, "notes_on_the_results": {"notes": ["Elastic constants in GPa (atoms relaxed under strains of about 1%): C₁₁ = 295, C₁₂ = 69.2, C₄₄ = 161.", "A polycrystal, by Hill's mean: bulk modulus 144 GPa, shear modulus 140 GPa, Young's modulus 317 GPa, Poisson's ratio 0.13."]}, "run_times": {"this_calculation": ["Our DFT code, r²SCAN+D3 relaxation in a fixed cell for the elastic constants, 2 runs (2 atoms, 9×9×9 k-mesh, 3 steps): 7 to 8 s each on 4 vCPUs (Intel Xeon)."]}}